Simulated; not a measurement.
{"step": "CN* → C* + N*", "face": "tetragonal MoSi₂(112)", "about": "Part of a network of reactions for the thermal atomic layer deposition of MoSi2 on itself. The slab was cut from the crystal at rev-vdW-DF2's lattice (a = 3.215, c = 7.867 Å), and is 8.3 Å thick, with its lowest 57% of atoms held and Si outermost. In rev-vdW-DF2 it had the lowest surface energy of 19 endings of 9 low-index faces that aren't polar, each in its smallest cell, at chemical potentials midway between those of the film's equilibria with its two neighbouring solids. In rev-vdW-DF2's tests of this slab with Cl, CO and an adatom, a finer k-mesh than the energies' moved an energy of adsorption by up to 0.02 eV (1.8%), a wider cell (where the site was the same) by 0.03 eV (2.3%), and more held layers by 0.09 eV (7.4%), where the percentages are of those energies' mean size. Its outer atoms shift off their symmetric places, in patterns that lie within 0.02 eV a cell of one another. The film is taken to be this form of the crystal, though it may grow in another, or be amorphous.", "method": "Plane-wave PAW DFT in our DFT code. rev-vdW-DF2 made the structures and vibrations, from starts that learned potentials proposed, and r²SCAN+rVV10, optB88-vdW and RPBE are single points on those structures. optB88-vdW is close kin to rev-vdW-DF2, so their agreement shows little, and RPBE has no dispersion, so it binds large fragments too weakly. A star marks what is adsorbed. Each fragment is alone in its cell on a clean face, where a film that grows is crowded and rough. Energies are electronic, with no zero-point energy unless they say so. The slab is Mo24Si60, with its lowest 48 atoms held, in a cell of 1.24 nm² by 22.5 Å, with a dipole correction. Its k-mesh is 2×2 shifted for structures and 3×3 for energies, which are extrapolated from a Gaussian smearing of 0.2 eV. Each energy had a search for lower electronic states. rev-vdW-DF2's also tested for a magnet, and the other methods have spin only where it found one. Wavenumbers are with the slab held still, so by the reduced mass the stretch of a bond to one of its atoms is too low, by up to about half where that atom is much the lighter. Reactants and products are each at their lowest found, and apart, from runs that aren't among those timed here. Atoms count as bonded within 1.22 times the sum of their covalent radii plus 0.1 Å, and hollows of different stacking aren't told apart.", "search": "The learned potential PET-MAD began 18 scans and 40 guesses with the bonds half made, and refined the lowest, which it also tried at 24 other places. Another learned potential climbed from 32 copies of the lowest tops. DFT tried 4 of the lowest paths, and a lower one may exist. Moves between sites and conformers are taken to be faster than the step. One calculator jumped between all these structures, which is the likely cause of any warning on its trajectory's energy.", "known_errors": ["Against 15 barriers of small molecules on Ru, Rh, Ir and NiAl, derived from measurements (three are those of functionals that match molecular beams, one of them RPBE), the mean absolute error was 0.41 eV (46% of the mean size) in rev-vdW-DF2, 0.50 (55%) in r²SCAN+rVV10, 0.35 (39%) in optB88-vdW and 0.16 (18%) in RPBE. On average rev-vdW-DF2 put the 7 from the gas 0.56 eV (77%) too low, the 5 splittings on the surface 0.29 eV (31%) too low and the 3 recombinations 0.28 eV (22%) too high. In rev-vdW-DF2, 29 differences between them of over 0.2 eV (0.87 on average) were 58% off, and 86% had the right sign. So rev-vdW-DF2 missed our pass mark (0.2 eV and 25%, with differences under 50% off and 85% right in sign). RPBE met it. Trends between faces are barely tested. No measured case had a halogen, a precursor or a large ligand, or was on Mo or a silicide.", "A random 162 steps were searched again on PET-MAD alone, about three times as hard and from another seed. In rev-vdW-DF2 its top was over 0.1 eV lower (about 14% of a typical barrier) in 24, and that much higher in 11. Only 10 of the lower ones were converged saddles that lead to the products, and those were at most 0.5 eV lower.", "As a test of the program alone, VASP made r²SCAN+rVV10 single points on the same structures for 1099 steps of smaller fragments without spin. Its barriers differed from our DFT code's by a mean 0.004 eV (0.6% of their mean size), and by at most 0.03."], "outcome": "The top is a saddle that was converged on DFT's forces, with a negative curvature along its mode. DFT relaxations from its two sides gave the structures before and after it. Those could stop at 0.05 eV/Å, so either may be a shelf and no true minimum.", "top_above_the_reactants_eV": {"rev-vdW-DF2": 1.86, "r²SCAN+rVV10": 2.08, "optB88-vdW": 1.85, "RPBE": 2.33, "range": "0.48 eV, 24% of their mean size (0.23 eV without RPBE)"}, "reaction_energy_eV": {"rev-vdW-DF2": -0.15, "r²SCAN+rVV10": -0.12, "optB88-vdW": -0.15, "RPBE": 0.36, "range": "0.51 eV, 262% of their mean size (0.03 eV without RPBE)", "signs": "differ, but only by RPBE's"}, "rates": {"about": "By transition-state theory, at kT/h over the highest in free energy of the top and the two sides, with no tunnelling, diffusion or count of equivalent paths. Where two fragments meet, a constant is per site, and is to be multiplied by both coverages. The adsorbate's atoms vibrate harmonically on a rigid slab, with imaginary modes and those under 50 cm⁻¹ raised to that, which understates the entropy of what is loosely bound.", "°C": [200, 300, 400], "forward": {"rev-vdW-DF2_zero_point_change_to_the_top_eV": -0.05, "rev-vdW-DF2_prefactor_over_the_top_at_300_°C_per_s": "1.9e+11", "log10_rate_constant_per_s": {"rev-vdW-DF2": [-8.0, -4.6, -2.3], "r²SCAN+rVV10": [-10.4, -6.6, -4.0], "optB88-vdW": [-8.0, -4.6, -2.3], "RPBE": [-13.0, -8.8, -5.8], "range": [5.0, 4.2, 3.5], "range_without_RPBE": [2.4, 2.0, 1.7]}}, "backward": {"rev-vdW-DF2_zero_point_change_to_the_top_eV": -0.05, "rev-vdW-DF2_prefactor_over_the_top_at_300_°C_per_s": "9.3e+12", "log10_rate_constant_per_s": {"rev-vdW-DF2": [-8.0, -4.3, -1.7], "r²SCAN+rVV10": [-10.1, -6.0, -3.1], "optB88-vdW": [-7.9, -4.2, -1.6], "RPBE": [-7.5, -3.9, -1.3], "range": [2.6, 2.1, 1.8], "range_without_RPBE": [2.2, 1.8, 1.5]}}}, "in_rev-vdW-DF2": {"apart": {"CN*": "C to 1 Si", "C*": "C to 1 Mo and 2 Si", "N*": "N to 1 Mo and 2 Si"}, "along_the_path": {"before": {"eV_against_the_top_on_the_structures_mesh": -0.52, "parting_C1–N2_Å": 1.44, "bonded": "C to 1 Mo and 2 Si; N to 1 Mo and 2 Si"}, "top": {"eV_against_the_top_on_the_structures_mesh": 0.0, "parting_C1–N2_Å": 2.05, "bonded": "C to 1 Mo and 2 Si; N to 1 Mo and 2 Si"}, "after": {"eV_against_the_top_on_the_structures_mesh": -1.14, "parting_C1–N2_Å": 3.48, "bonded": "C to 1 Mo and 4 Si; N to 1 Mo and 2 Si"}}, "at_the_top": {"bonds_to_the_slab_Å": {"C1–Si(s)": [1.86, 1.95], "C1–Mo(s)": [2.18], "N2–Si(s)": [1.8, 1.82], "N2–Mo(s)": [2.24]}, "bader_charge_e": -3.11, "bader_charges_e": {"C1": -1.42, "N2": -1.69}, "work_function_eV": {"clean": 4.58, "with_it": 4.74}, "d_band_centre_of_the_bonded_atoms_when_clean_eV": -0.28, "largest_move_of_a_slab_atom_Å": 0.79, "wavenumbers_cm-1": "338i 367 447 459 599 674", "structure_Å": "C1 0.00 0.00 0.76; N2 2.04 0.00 0.59; Mo(s) 0.79 -0.10 -1.26; Si(s) -0.23 1.84 0.17; Si(s) -0.94 -1.46 0.09; Si(s) 3.20 -1.00 -0.36; Si(s) 2.15 1.75 0.11"}}, "doubts": ["Some of these results are doubtful; see the notes after them."], "notes_on_the_results": {"doubts": ["C* moves distant atoms of the slab by up to 0.43 Å, so its energy may include a change of the face itself.", "N* moves distant atoms of the slab by up to 0.46 Å, so its energy may include a change of the face itself.", "The top moves an atom of the slab by 0.79 Å, so it doesn't simply lie on the face as that was cut."]}, "run_times": ["a search for a fragment's poses with the learned potential PET-MAD (86 atoms): 205 s on 16 vCPUs (AMD EPYC).", "a search for a step's saddles with the learned potential PET-MAD (86 atoms): 504 s on 16 vCPUs (AMD EPYC).", "rev-vdW-DF2 search for a saddle and its ends in our DFT code, with the learned potential PET-MAD choosing the steps, 2 runs (86 atoms): 308 to 841 s each on 16 vCPUs (AMD EPYC).", "rev-vdW-DF2 relaxation of a slab in our DFT code (84 atoms): 23 s on 16 vCPUs (AMD EPYC).", "rev-vdW-DF2 single point on a slab in our DFT code, with a search for lower electronic states, 3 runs (84 to 86 atoms): 14 to 227 s each on 16 vCPUs (AMD EPYC).", "r²SCAN+rVV10 single point on a slab in our DFT code, with a search for lower electronic states, 2 runs (84 to 86 atoms): 67 to 137 s each on 16 vCPUs (AMD EPYC).", "optB88-vdW single point on a slab in our DFT code, with a search for lower electronic states, 2 runs (84 to 86 atoms): 36 to 57 s each on 16 vCPUs (AMD EPYC).", "RPBE single point on a slab in our DFT code, with a search for lower electronic states, 2 runs (84 to 86 atoms): 15 to 36 s each on 16 vCPUs (AMD EPYC).", "searches for saddles and their ends with a learned potential, and not DFT (86 atoms): 24 s on one shared H100.", "rev-vdW-DF2 force constants of an adsorbate by finite differences in our DFT code (86 atoms): 158 s on 16 vCPUs (AMD EPYC)."]}